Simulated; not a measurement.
{"formula": "PuBr3", "space_group": "C2/m", "property": "effective masses", "method": {"name": "r²SCAN+rVV10 without spin–orbit coupling or phonons, as the bare bands' conductivity masses, averaged over each edge's carriers at 300 K", "program": "The DFT code and BoltzTraP2 26.3.1"}, "notes": ["The layers lie in the bc plane.", "A carrier's mass is the harmonic mean over directions.", "The distance to the next band is the least at one k-point, among the states within 0.1 eV of the edge.", "A density-of-states mass is that of one band with both spins which would hold as many carriers.", "The moments are held in their order, which a real crystal may have lost at 300 K. Another order, even of nearly the same energy, can halve or double a heavy mass.", "Values are capped at 50 mₑ. A heavier mass is only rough, and the interpolation's noise can make it far too light.", "In reality an actinide's 5f bands are much changed by spin–orbit coupling and by correlation, which are left out, so the figures for any edge that is made of them are only a rough guide.", "Coordinates of k are in the reciprocal axes of the conventional cell.", "The remaining notes are on the crystal's structure and ground state.", "A partly filled 5f shell has several states in r²SCAN, and a calculation can end in one that is up to 0.1 eV per atom above the lowest, with another gap and another ranking of the magnetic orders.", "r²SCAN puts the filled 5f levels of plutonium too high and the empty ones too low, so the real gap may be much wider than r²SCAN's, as it was by 1.5 to 2 eV in our tests of three dioxides.", "The ground state's two gaps alone don't show whether spin–orbit coupling has inverted the bands.", "r²SCAN+rVV10 can choose the wrong magnetic order, or give one to a crystal that really has none."], "caution": "Some of these results are doubtful; see the notes after them.", "structure": {"cell": {"a": 12.681, "b": 4.083, "c": 9.132, "beta": 90.47}, "sites": [["Pu", "4i", 0.2405, 0, 0.2483], ["Br", "4i", 0.1454, 0, 0.5661], ["Br", "4i", 0.1461, 0, 0.9335], ["Br", "4i", 0.4211, 0, 0.7497]], "relaxed_in": "r²SCAN+rVV10", "starting_structure": "a calculated one from the Materials Project"}, "values": {"electron_mass_mₑ": 10, "electron_masses_by_direction_mₑ": {"along b": 6.5, "along c": 7.6, "along a": "over 50"}, "electron_mass_within_layers_mₑ": 7.0, "electron_density_of_states_mass_mₑ": 7.7, "effective_density_of_conduction_states_at_300_K_per_cm3": 5.3e+20, "conduction_bottom_at": "zone-boundary point k = (1, 0, 0)", "distance_to_the_next_conduction_band_of_its_spin_eV": 0.0, "distance_to_the_conduction_bottom_of_the_other_spin_eV": 1.72, "hole_mass_mₑ": 8.1, "hole_masses_by_direction_mₑ": {"along b": 4.2, "at 44° from a": 12, "at 44° from the normal to the ab plane": 19}, "hole_mass_within_layers_mₑ": 6.6, "hole_density_of_states_mass_mₑ": 4.2, "effective_density_of_valence_states_at_300_K_per_cm3": 2.2e+20, "valence_top_at": "zone-boundary point k = (1, 0, 0)", "distance_to_the_next_valence_band_of_its_spin_eV": 0.03, "distance_to_the_valence_top_of_the_other_spin_eV": 1.09}, "ground_state": {"method": "r²SCAN+rVV10", "program": "dft", "energy_above_hull_meV_per_atom": 0, "magnetic_order": "ferromagnetic", "kind_of_order_is_decided_in_this_method": false}, "notes_on_the_results": {"notes": ["Electrons, whose edge lies at the zone-boundary point k = (1, 0, 0): 6.45 mₑ along b, 7.62 along c and 140 along a, with a harmonic mean of 10.2. Within the layers the mass runs from 6.45 mₑ along b to 7.62 along c, with a harmonic mean of 6.99. Their density-of-states mass, that of one band with both spins which would hold as many carriers as all their valleys do, is 7.68 mₑ. At the edge's own wavevector, the next band of its spin lies 0.20 eV higher. Among the states within 0.1 eV of the edge, that vertical distance falls to zero. The other spin's edge lies about 1.72 eV higher.", "The gap of these bands, 0.60 eV, is well under HSE06's, 2.84, so their edges may be other states than the real ones, or have other shapes.", "The remaining notes are on the crystal's structure and ground state.", "The ground state's moments on plutonium are the spins alone, without the orbital moments that spin–orbit coupling brings. The real moments on plutonium, and their order, may be quite different, or they may vanish.", "The magnetic order is undecided, since the lowest states are too close to rank with confidence.", "The gap depends on the order: in r²SCAN+rVV10 and on the same k-points, another state, with opposed spins and no net moment, has a gap that is 0.05 eV wider."], "on_the_method": {"known_error": "We have no test on magnets or on bands as narrow as its electrons' and holes', whose masses depend strongly on the functional, and whose real carriers often hop as small polarons."}}, "run_times": {"this_property": ["r²SCAN+rVV10 single point with band energies, 5 runs (8 atoms, 160 k-points, spin-polarised): from 38 s (bands at 72 k-points) to 74 s (bands at 320 k-points) on 16 vCPUs, summing to 5.2 min.", "BoltzTraP2, band interpolation and Boltzmann transport (8 atoms, 10 bands, 407 irreducible k-points): 9 s on 4 vCPUs (Intel Xeon).", "Together these used 83 vCPU-minutes."]}}